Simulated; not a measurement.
{"formula": "La6Zn5In", "space_group": "Cmmm", "property": "electric field gradients and quadrupole couplings", "method": {"name": "r²SCAN", "program": "dft", "known_error": "In our tests on 74 crystals, 83 quadrupole couplings of various elements lay typically 10% from the measured ones, and within 25% four times in five, though small ones can be far off."}, "notes": ["The gradients are for atoms at rest. Vzz is the tensor's principal value of largest size. A coupling is the size of eQVzz/h, for the isotope's tabulated quadrupole moment Q (Stone, IAEA, INDC(NDS)-0833, 2021). A site's number counts its element's sites in the structure's order.", "Spin–orbit coupling is left out, which can move the gradients at and beside In. In our tests it moved some heavy elements' by next to nothing, and Bi's in Bi₂Se₃ by over half."], "caution": "Some of these results are doubtful; see the notes after them.", "structure": {"cell": {"a": 5.36, "b": 16.1, "c": 7.582}, "sites": [["La", "4k", 0, 0, 0.2372], ["La", "8n", 0, 0.3292, 0.2424], ["Zn", "2b", 0.5, 0, 0], ["Zn", "4i", 0, 0.1653, 0], ["Zn", "4j", 0, 0.1642, 0.5], ["In", "2c", 0.5, 0, 0.5]], "relaxed_in": "r²SCAN", "starting_structure": "a calculated one from the Alexandria database"}, "values": {"sites": {"La1": {"Vzz_1e21_V_per_m2": -1.58, "asymmetry": 0.94, "isotope": "139La", "quadrupole_coupling_size_MHz": 7.88, "highest_NQR_line_MHz": 1.53}, "La2": {"Vzz_1e21_V_per_m2": -2.14, "asymmetry": 0.06, "isotope": "139La", "quadrupole_coupling_size_MHz": 10.7, "highest_NQR_line_MHz": 2.29}, "Zn1": {"Vzz_1e21_V_per_m2": 1.55, "asymmetry": 0.1, "isotope": "67Zn", "quadrupole_coupling_size_MHz": 4.56, "highest_NQR_line_MHz": 1.36}, "Zn2": {"Vzz_1e21_V_per_m2": 0.45, "asymmetry": 0.15, "isotope": "67Zn", "quadrupole_coupling_size_MHz": 1.33, "highest_NQR_line_MHz": 0.398}, "Zn3": {"Vzz_1e21_V_per_m2": -0.79, "asymmetry": 0.3, "isotope": "67Zn", "quadrupole_coupling_size_MHz": 2.34, "highest_NQR_line_MHz": 0.69}, "In": {"Vzz_1e21_V_per_m2": -1.13, "asymmetry": 0.24, "Vzz_axis": "along c", "isotope": "115In", "quadrupole_coupling_size_MHz": 21.1, "highest_NQR_line_MHz": 3.5}}}, "ground_state": {"method": "r²SCAN", "program": "dft", "energy_above_hull_meV_per_atom": 20, "magnetic_order": "none"}, "notes_on_the_results": {"notes": ["At In, a coarser mesh of k-points changes the gradient by 15%.", "By Löwdin's projections, In's p orbital along the axis of Vzz holds 0.82 electrons, and the two across it 0.83 each on average. These counts move charge from anions to cations, so they compare only between sites with like neighbours, and to about 0.03 electron. In our tests an imbalance of under 0.2 electron followed the gradient poorly.", "At La1, La2, Zn1, Zn2 and Zn3, a coarser mesh of k-points may change the gradient by up to a quarter, or by 0.04 × 10²¹ V/m² where it is small.", "Where the asymmetry is near 1, Vzz's sign and axis say little."]}, "run_times": {"this_property": ["r²SCAN single point with electric field gradients, 2 runs (12 atoms): 15 s (270 k-points) and 21 s (560 k-points) on 16 vCPUs (AMD EPYC).", "r²SCAN single point (12 atoms, 270 k-points): 21 s on 16 vCPUs (AMD EPYC).", "Together these used 15 vCPU-minutes."]}}